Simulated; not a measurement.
{"formula": "Rb2AsCl5", "space_group": "I4mm", "property": "Bader charges", "method": {"name": "r²SCAN+rVV10, with Bader's analysis of the density", "program": "our DFT code", "known_error": "In our tests on over 100 crystals, our DFT code's and VASP's mean charges of an element differed by 0.01 e in the median, and by about 0.3 e at most, in perchlorates, where our DFT code's match a calculation with all the electrons."}, "notes": ["Sites are numbered by element in the order of the structure's list, and are given only where an element's atoms differ by 0.05 e or more.", "A Bader charge is not an oxidation state: in a salt it's usually smaller, and in an alloy it also counts how the atoms share the space.", "Our own script averages the atoms' charges, and gives any maximum of the density on a bond between two like atoms of a non-metal or metalloid to those atoms.", "The remaining notes are on the crystal's structure and ground state.", "The gap of a halide in r²SCAN+rVV10 is typically 25 to 35% too narrow, by our tests."], "values": {"mean_charges_e": {"Rb": 0.87, "As": 1.33, "Cl": -0.62}, "charges_of_unlike_sites_e": {"Cl1": -0.48, "Cl2": -0.65}, "mean_basin_volumes_Å3": {"Rb": 27.5, "As": 17.2, "Cl": 31.4}}, "structure": {"cell": {"a": 7.386, "c": 8.772}, "sites": [["Rb", "4b", 0, 0.5, 0], ["As", "2a", 0, 0, 0.248], ["Cl", "2a", 0, 0, 0.9983], ["Cl", "8c", 0.2388, 0.2388, 0.2498]], "relaxed_in": "r²SCAN+rVV10", "starting_structure": "a calculated one from the Open Quantum Materials Database"}, "ground_state": {"method": "r²SCAN+rVV10", "program": "our DFT code", "energy_above_hull_meV_per_atom": 23, "magnetic_order": "none"}, "notes_on_the_results": {"notes": ["The basins leave out 4% of the cell, where the density is under 0.001 electrons per bohr³."]}, "run_times": {"this_property": ["Our DFT code, r²SCAN+rVV10 single point with Bader charges (8 atoms, 192 k-points): 35 s on 4 vCPUs (Intel Xeon)."]}}